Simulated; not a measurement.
{"film": "Cu", "face": "Cu(111)", "precursor": "Cu(P(CH3)3)(acac)", "co_reactants": ["HCHO"], "abbreviations": {"Hacac": "acetylacetone (enol), C5H8O2", "acac": "acetylacetonate, C5H7O2"}, "about": "A calculated cycle of thermal atomic layer deposition (ALD), in growth on one face of the film itself, so it says nothing of nucleation on another material. Its values are calculated, and use a measurement only where they say so. The precursor and the process may never have been tried, and volatility wasn't calculated. * marks an adsorbed species, (g) a gas and (s) a solid. Formulas show which atoms are joined, and no multiple bonds.", "caveat": "In rev-vdW-DF2's tests of this slab with Cl, CO and an adatom, a finer k-mesh than the energies' moved an energy of adsorption by up to 0.02 eV (1.4%), a wider cell (where the site was the same) by 0.03 eV (2.2%), and more held layers by 0.04 eV (3.0%), where the percentages are of those energies' mean size.", "series": ["Thermal ALD on Cu(111) with HCHO, in which the metal's precursor changes", "Thermal ALD on Cu(111) from Cu(P(CH3)3)(acac), in which the co-reactant changes", "Thermal ALD from Cu(P(CH3)3)(acac) and HCHO, in which the film or its face changes"], "conditions": "Cu(P(CH3)3)(acac) at 10 Pa for 2 s, then HCHO at 100 Pa for 10 s, each followed by 5 s in vacuum.", "method": {"slab": "The slab was cut from the crystal at rev-vdW-DF2's lattice (a = 3.608 Å), and is 6.2 Å thick, with its lowest 50% of atoms held.", "dft": "Plane-wave PAW DFT in our DFT code. Each adsorbed fragment and each step was calculated alone on a slab about 11 to 14 Å wide. Learned potentials proposed poses and paths, and rev-vdW-DF2 gave the structures and the adsorbates' harmonic vibrations. r²SCAN+rVV10, optB88-vdW and RPBE are single points on those. optB88-vdW is close kin to rev-vdW-DF2, so their agreement shows little. RPBE has no dispersion, and can leave a molecule unbound on those structures, which acts as a false barrier to its landing, so its kinetics means little for bulky precursors.", "network": "The steps were listed by rule: the loss of each ligand, the scissions of small fragments, chosen transfers of H and of ligands, and the ways to volatile products. A step outside that list may be faster. A metal complex or silane that any of our cycles doses is taken only in the pose in which it lands, even where a step makes it on the face. Some have a form that is lower by 0.2 to about 2 eV, so such a step can be far too slow. A larger ligand breaks down only by the one or two routes that a rough search with the learned potential PET-MAD found easiest, and takes H in one order. That choice matters: for one Ru precursor, adding other cycles' carbon fragments cut the growth 7 to 600 times, and the precursor's own deposition thousands of times.", "rates": "Harmonic transition-state theory, on the adsorbates' own modes less a saddle's lowest, with those under 50 cm⁻¹ raised to that, and ideal gases with their full entropy. There's no tunnelling, and equivalent paths count once. Diffusion and a molecule's landing in its adsorbed state are assumed to have no barrier. An atom joins or leaves a solid, with no barrier, as a bare adatom. On a flat face a lone one usually lies well above the solid, so the last ligand may leave more easily at a real step or island. A metal atom can also do so with one of the face's O, as at a kink, and in a further run with one halogen. Either can give etching, which may or may not be real. Where DFT's layers of a compound film's own elements, or of Al or Zn, gather into islands, atoms also pass straight between those and the solids, which can speed etching as well as growth, though a step's values are a lone adatom's. Other atoms first have to leave theirs.", "simulation": "Our own mean-field rate equations, with 15 sites a nm² and nothing fitted to measurements, ran from the clean face for up to 100 cycles. Residues can go on building up for thousands, so even a growth that isn't marked as still changing may later fall, or stop. By-products never return, one with a metal, Si or B but no C or H leaves no faster than its vapour pressure in that functional allows (where it isn't also a reactant, and the calculated solids and 100 Pa of O2 can make it up; RPBE's is often many powers of ten above the others', and can give false etching), and the face keeps its structure. In a cycle, residues stay on top and block the face, and a solid that their chemical potentials favour is only noted. The precursor was also run by itself, on the steps that all its cycles on this face share, and once more with its metal's carbides, nitrides, oxides and phosphides free to grow and one atomic layer of the film within reach. Any carbon of its own can also become graphite, with no barrier, in a third such run, and in no other. In those three its own O, and its N except on a nitride, are crowded as its other fragments are. No other solid has a surface of its own, so the model can miss the growth of an oxide that ends a real window. The cycles ended sooner only where they repeated exactly, or were very slow to integrate. Any others are marked as still changing if their deposit varied by over 5% plus 0.005 atoms a nm² in the last 30, unless they swing. A swing's mean can depend on the time steps. Bare foreign adatoms that are under 1e-20 a site name no solid, unless the face also holds islands of them, or bare carbon chains.", "crowding": "A fragment's binding weakens as in DFT's layers of it, or of one with the same two or more atoms other than H, and steeply beyond the densest, which a small cell can make too sharp for a large ligand. Any other, and NH3, is raised by the layer's spreading pressure times its van der Waals footprint, and if it's volatile by at most its binding. Any attraction in DFT's layers is left out, unless single atoms gather into islands. A gas with a calculated vapour pressure counts as volatile above 1e-4 Pa, a sharp switch that can itself start or stop the growth. Only this cycle's own layers lend their curves, so another cycle on this face may crowd the same fragment differently. A molecule that may lie on top of the layer takes almost no room, so one that evaporates slowly can pile up past a layer. A metal complex's saddle is raised as its reactants are, and any other by the mean of its two sides. There are no hydrogen bonds between unlike species, so NH3 and H2O are hindered too much. In 5678 of our rev-vdW-DF2 calculations of a fragment or a saddle in a layer of another, made after this rule was chosen, the mean rise was 0.52 eV, and 0.80 eV by this rule, whose mean error was 0.50 eV (77% of the rises' mean size). 40% of those layers were of O, CO, Cl or F, and 75% on pure metals. A full layer can jam, since a step's products need their whole size in it, which can give a false lack of growth. Growth can be very sensitive to those sizes: making one residue 7% smaller cut one cycle's a hundredfold, and giving fragments that differ only in H their own sizes, in place of one, moved some onsets by over 200 K, in several functionals alike. The model also assumes that H crowds only H, that bare metal atoms crowd only each other, that a co-reactant's own O, N, halogen, Si, B, Al or Zn species crowd only each other (but for O beside a halide or oxide precursor), and that all the rest crowd each other. In DFT's layers those groups do crowd each other. The assumption stands in for a real layer's defects and for reactions on top of it, so the groups' amounts can add up to more than a real face holds. One further run has a single group. Where a layer was calculated in two cells, and its lone fragment binds more strongly in the wider one than in the narrower, that gain is left out, as is any smaller repulsion."}, "checks_against_measurements": ["This model missed our pass mark against published processes (70% of each outcome right, and temperatures within 50 K, better than guessing their median and 75% in order). So did an earlier version, whose cases guided its changes. It ran at its own doses, on flat faces, and is fitted to no case, but wasn't built blind to any. Growth counted, self-limited or not, at any temperature that the paper tried, unless one foreign solid stayed favoured. The figures are rev-vdW-DF2's. Its new cases are too few for a pass. Of 6 processes that grew the metal, it grew it in 3, but all of those are just old cases with one more dose. In 6 that grew an oxide or a nitride, it grew no metal, but nothing else either. For 7 precursors, its temperatures of decomposition were a mean 219 K from the published ones (42% of the absolute temperature; +162 K with its sign), or 120 K (23%; +40 K) if their carbon can become graphite, against 85 K for guessing their median. Many of the published ones are only upper bounds, and one is disputed. On the old cases, which are no test of the changes, it grew the metal in 19 of the 24 that did (RPBE in 4, and rev-vdW-DF2 in 2 if every adsorbate crowds every other), and wrongly in 3 of the 11 that didn't. It was off by 78 K (16%; +58 K) in 18 lowest reported temperatures of growth, against 47 K for guessing, and by 267 K (50%; +255 K) in 8 of decomposition, or 126 K (24%; +37 K) with graphite, against 86 K. Temperatures outside 50 to 650 °C count as those ends, and without graphite 9 of the 15 precursors didn't decompose below 650 °C. Most of the processes that grew the metal burn the ligands of Ru, Rh or Ir, and none confirms the model's growth from a chloride, or of a silicide or an aluminide.", "The model also missed our pass mark on published processes for Co, Cu, Ni, Pt, W and four nitrides, with no silicide or aluminide among them. They were listed beforehand, but the model was then changed after runs on closely related cycles, and a few weren't calculated. In rev-vdW-DF2 it grew the metal in 13 of 15 that did (7 if every adsorbate crowds every other, and 4 in RPBE), though two of those were only a Cu precursor's own decomposition. The count stayed at 13 until more of nitrogen's steps were added, which made it 14, but that came after these results had been seen, so the gain is no test. It grew the metal in just 2 of 12 more that had been set aside as poorer tests. It grew a conducting nitride in 2 of 10 that did, and only from 450 °C. Of 28 that gave an oxide, another nitride or nothing, it wrongly grew the conductor in 11 (4 with that crowding), and nothing in 14. With O₂ or O₃ as the only co-reactant, all 12 processes of Co, Cu, Ni and W really gave oxides, but it gave the metal in 7. It was off by a mean 122 K (23% of the absolute temperature; +89 K with its sign) in 11 lowest reported temperatures of growth, most of all on the nitrides, against 79 K for guessing their median. In 11 temperatures of decomposition, many only bounds and none on Cu or Ni, it was off by 264 K (51%; +264 K), or 135 K (26%; +84 K) with graphite, against 66 K. Those figures count as 650 °C the 2 that didn't grow below that, and the 7 that didn't decompose (1 with graphite).", "Against the tabulated enthalpies of 26 whole reactions of 12 precursors (halides, carbonyls and RuO₄), for each molecule of precursor, the mean absolute error was 1.57 eV (47% of the mean size) in rev-vdW-DF2, 1.59 (47%) in r²SCAN+rVV10, 1.94 (57%) in optB88-vdW and 1.76 (52%) in RPBE. Every one was too far uphill in every method, so the methods' spread doesn't show this error. VASP repeated three of them in all but RPBE, and was a further 0.05 to 0.36 eV uphill (2% to 13% of the error). In rev-vdW-DF2, 93 differences between them of over 0.3 eV (5.1 on average) were 15% off, and 95% had the right sign. So rev-vdW-DF2 missed our pass mark (0.5 eV and 15%). For 3 that burn two precursors' ligands, the mean absolute error was 5.53 eV (8.9% of the mean size) in rev-vdW-DF2, 4.46 (7.1%) in r²SCAN+rVV10, 5.67 (9.1%) in optB88-vdW and 4.88 (7.8%) in RPBE. So rev-vdW-DF2 missed our pass mark (the same).", "Against 15 barriers of small molecules on Ru, Rh, Ir and NiAl, derived from measurements (three are those of functionals that match molecular beams, one of them RPBE), the mean absolute error was 0.41 eV (46% of the mean size) in rev-vdW-DF2, 0.50 (55%) in r²SCAN+rVV10, 0.35 (39%) in optB88-vdW and 0.16 (18%) in RPBE. On average rev-vdW-DF2 put the 7 from the gas 0.56 eV (77%) too low, the 5 splittings on the surface 0.29 eV (31%) too low and the 3 recombinations 0.28 eV (22%) too high. In rev-vdW-DF2, 29 differences between them of over 0.2 eV (0.87 on average) were 58% off, and 86% had the right sign. So rev-vdW-DF2 missed our pass mark (0.2 eV and 25%, with differences under 50% off and 85% right in sign). RPBE met it. Trends between faces are barely tested. No measured case had a halogen, a precursor or a large ligand, or was on Mo or a silicide.", "Against 9 binding energies of H, O and small molecules on Ru, Rh and Ir, derived from measurements, the mean absolute error was 0.33 eV (29% of the mean size) in rev-vdW-DF2, 0.49 (43%) in r²SCAN+rVV10, 0.33 (29%) in optB88-vdW and 0.29 (25%) in RPBE. In rev-vdW-DF2, all of them were too strong. RPBE's error is mostly that of NH₃ and two alkanes, which it binds too weakly or not at all. In rev-vdW-DF2, 7 differences between them of over 0.2 eV (0.61 on average) were 25% off, and 100% had the right sign. So rev-vdW-DF2 missed our pass mark (0.2 eV and 25%, with differences under 50% off and 85% right in sign). Trends between faces are barely tested. No measured case had a halogen, a precursor or a large ligand, or was on Mo or a compound."], "this_network": {"fragments": 67, "steps": {"with a saddle": 96, "with an estimated top": 2}, "layers": 13}, "how_steps_are_given": "Each functional's list is the reaction energy and the barrier (electronic, in eV), and log10 of the rate constant per second at 200, 300 and 400 °C. All are for the bare face, and count from reactants that lie apart, so crowding changes them. A rate is the constant times each reactant's coverage, and a landing's is for one site at its dose's pressure. The bonds and the prefactor are rev-vdW-DF2's, and the prefactor goes with the electronic barrier at 300 °C. The lists of fastest steps rank only scissions, chosen transfers and desorption, and not additions or most other reverse steps, which may be faster.", "cycle": {"simulation": "rev-vdW-DF2's at 350 °C", "outcome": "self-limited growth, with solid C favoured", "its last cycle's balance for each Cu atom, to two figures, without traces but with side reactions, which an endless supply of gas can make huge": "1.9 Cu(P(CH3)3)(acac)(g) + 0.065 HCHO(g) → Cu(s) + 0.86 Cu(acac)2(g) + 1.9 P(CH3)3(g) + 0.14 CH3CCH(g) + 0.14 CH2CO(g) + 0.066 CO(g) + 0.13 H2O(g)", "route": "One closed route along that cycle's net flows, for one unit of Cu. Others run beside it, so its net reaction needn't be the balance. On balance this route takes up no HCHO.", "net": {"reaction": "2 Cu(P(CH3)3)(acac)(g) → Cu(s) + Cu(acac)2(g) + 2 P(CH3)3(g)", "electronic energy, and free energy at 200, 300 and 400 °C with each gas at 1 bar, in eV": {"rev-vdW-DF2": [0.54, -0.07, -0.18, -0.28], "r²SCAN+rVV10": [0.28, -0.33, -0.44, -0.55], "optB88-vdW": [0.55, -0.06, -0.17, -0.28], "RPBE": [0.63, 0.02, -0.09, -0.19]}, "agreement": "The functionals agree on the sign at 300 °C, where they differ by up to 0.35 eV, or 159% of its mean size.", "by_other_methods": {"about": "Enthalpy at 298 K, partly from measurement. The gases and the solid's free atoms are in each method, in Gaussians, with rev-vdW-DF2's vibrations. The atoms condense by their elements' measured enthalpies of sublimation (CRC Handbook, 2000), and a compound forms from its elements in rev-vdW-DF2. It has no spin–orbit coupling, whose lowering of a heavy atom would put deposition further downhill. No rate or simulation uses it. Against the tabulated enthalpies of 12 reductions of gaseous halides and oxides by H₂, the mean absolute error was 0.46 eV (20% of the mean size) in ωB97M-V, 0.55 (23%) in ωB97M(2) and 0.35 (15%) in CCSD(T). So ωB97M-V missed our pass mark (0.5 eV and 15%). On the 26 reactions by which the slabs' methods were checked, the mean absolute error was 0.72 eV (21% of the mean size) in ωB97M-V, 0.85 (25%) in ωB97M(2) and 0.32 (9.4%) in CCSD(T). On the 3 that burn ligands, the mean absolute error was 1.68 eV (2.7% of the mean size) in ωB97M-V, 1.68 (2.7%) in ωB97M(2) and 0.32 (2.1%) in CCSD(T) (on the 1 that gave a value). No scored case had Rh or Ir.", "enthalpy_at_25_°C_eV": {"ωB97M-V": 0.35, "ωB97M(2)": 1.18}}}, "doses": [{"dose": "Cu(P(CH3)3)(acac)", "sum": "2 Cu(P(CH3)3)(acac)(g) → Cu(s) + Cu(acac)2(g) + 2 P(CH3)3(g)", "steps": [{"step": "Cu(P(CH3)3)(acac)(g) → Cu(P(CH3)3)(acac)*", "times": "2", "rev-vdW-DF2": [-1.8, 0.0, 3.7, 3.7, 3.6], "r²SCAN+rVV10": [-2.34, 0.0, 3.7, 3.7, 3.6], "optB88-vdW": [-2.01, 0.0, 3.7, 3.7, 3.6], "RPBE": [0.26, 0.26, -4.7, -4.1, -3.6]}, {"step": "Cu(P(CH3)3)(acac)* → Cu(acac)* + P(CH3)3*", "times": "2", "rev-vdW-DF2": [-0.07, 0.37, 8.0, 8.7, 9.2], "r²SCAN+rVV10": [-0.1, 0.32, 8.6, 9.2, 9.6], "optB88-vdW": [0.0, 0.39, 7.8, 8.6, 9.1], "RPBE": [-0.36, 0.61, 5.4, 6.6, 7.4], "bonds_at_the_saddle": "Cu–P 2.53 Å", "log10_prefactor": 12.0}, {"step": "Cu(acac)* → Cu* + acac*", "rev-vdW-DF2": [0.57, 0.67, 5.7, 7.0, 7.8], "r²SCAN+rVV10": [0.52, 0.65, 5.9, 7.1, 7.9], "optB88-vdW": [0.53, 0.62, 6.3, 7.4, 8.2], "RPBE": [0.96, 1.08, 1.3, 3.3, 4.7], "bonds_at_the_saddle": "Cu–O 2.54 Å", "log10_prefactor": 12.8}, {"step": "Cu(acac)* + acac* → Cu(acac)2*", "rev-vdW-DF2": [0.04, 0.14, 10.9, 11.1, 11.3], "r²SCAN+rVV10": [0.05, 0.14, 10.8, 11.1, 11.3], "optB88-vdW": [-0.02, 0.09, 11.4, 11.6, 11.7], "RPBE": [0.54, 0.54, 7.2, 8.2, 9.0], "bonds_at_the_saddle": "Cu–O 2.41 Å", "log10_prefactor": 12.4}, {"step": "Cu(acac)2* → Cu(acac)2(g)", "rev-vdW-DF2": [1.55, 1.55, 1.6, 4.4, 6.4], "r²SCAN+rVV10": [2.0, 2.0, -3.2, 0.4, 2.9], "optB88-vdW": [1.8, 1.8, -1.0, 2.2, 4.5], "RPBE": [-0.94, 0.0, 13.0, 13.1, 13.1], "log10_prefactor": 18.0}, {"step": "P(CH3)3* → P(CH3)3(g)", "times": "2", "rev-vdW-DF2": [1.46, 1.46, 1.7, 4.2, 6.0], "r²SCAN+rVV10": [1.77, 1.77, -1.5, 1.5, 3.7], "optB88-vdW": [1.51, 1.51, 1.2, 3.8, 5.6], "RPBE": [0.48, 0.48, 12.2, 12.8, 13.1], "log10_prefactor": 17.1}, {"step": "Cu* → Cu(s)", "reaction_energy_eV": {"rev-vdW-DF2": -0.81, "r²SCAN+rVV10": -0.97, "optB88-vdW": -0.76, "RPBE": -0.7}}]}]}, "competing_reactions": {"fastest_steps_of_each_reactant_and_ligand": {"Cu(P(CH3)3)(acac)*": [{"step": "Cu(P(CH3)3)(acac)* → Cu(P(CH3)3)* + acac*", "rev-vdW-DF2": [0.33, 0.37, 9.1, 9.7, 10.2], "r²SCAN+rVV10": [0.28, 0.33, 9.5, 10.1, 10.5], "optB88-vdW": [0.36, 0.37, 9.0, 9.7, 10.2], "RPBE": [0.06, 0.37, 9.0, 9.7, 10.2], "bonds_at_the_saddle": "Cu–O 2.34 Å", "log10_prefactor": 13.0}, {"step": "Cu(P(CH3)3)(acac)* → Cu(acac)* + P(CH3)3*", "values": "as above"}, {"step": "Cu(P(CH3)3)(acac)* + H* → Cu(P(CH3)3)* + Hacac*", "note": "Its top isn't a converged saddle, but is held where a learned potential's was.", "rev-vdW-DF2": [0.24, 0.9, 4.6, 6.2, 7.4], "r²SCAN+rVV10": [0.56, 1.08, 2.7, 4.6, 6.0], "optB88-vdW": [0.27, 0.95, 4.1, 5.8, 7.0], "RPBE": [-0.36, 0.87, 4.9, 6.5, 7.6], "log10_prefactor": 14.2}, {"step": "Cu(P(CH3)3)(acac)* → Cu(P(CH3)3)(acac)(g)", "rev-vdW-DF2": [1.8, 1.8, -0.5, 2.7, 4.9], "r²SCAN+rVV10": [2.34, 2.34, -6.2, -2.0, 1.0], "optB88-vdW": [2.01, 2.01, -2.7, 0.9, 3.4], "RPBE": [-0.26, 0.0, 13.0, 13.1, 13.1], "log10_prefactor": 18.6}], "HCHO*": [{"step": "HCHO* → HCHO(g)", "rev-vdW-DF2": [0.29, 0.29, 13.0, 13.1, 13.1], "r²SCAN+rVV10": [0.6, 0.6, 10.8, 11.7, 12.4], "optB88-vdW": [0.3, 0.3, 13.0, 13.1, 13.1], "RPBE": [-0.42, 0.0, 13.0, 13.1, 13.1], "log10_prefactor": 15.7}, {"step": "HCHO* → HCO* + H*", "rev-vdW-DF2": [0.26, 0.75, 6.8, 7.9, 8.7], "r²SCAN+rVV10": [0.2, 0.76, 6.7, 7.8, 8.7], "optB88-vdW": [0.29, 0.81, 6.1, 7.4, 8.3], "RPBE": [0.2, 0.72, 7.1, 8.2, 9.0], "bonds_at_the_saddle": "C–H 1.57 Å", "log10_prefactor": 14.5}, {"step": "HCHO* → CH2* + O*", "rev-vdW-DF2": [0.45, 1.27, -0.3, 1.9, 3.5], "r²SCAN+rVV10": [0.2, 1.19, 0.5, 2.6, 4.1], "optB88-vdW": [0.48, 1.29, -0.5, 1.8, 3.4], "RPBE": [0.58, 1.37, -1.4, 1.0, 2.7], "bonds_at_the_saddle": "C–O 2.01 Å", "log10_prefactor": 13.1}], "acac*": [{"step": "acac* → CH3C(O)CHC(CH2)O* + H*", "rev-vdW-DF2": [0.44, 1.16, 1.4, 3.2, 4.5], "r²SCAN+rVV10": [0.18, 1.05, 2.5, 4.1, 5.3], "optB88-vdW": [0.57, 1.29, -0.1, 2.0, 3.5], "RPBE": [0.95, 1.57, -3.0, -0.4, 1.4], "bonds_at_the_saddle": "C–H 1.68 Å", "log10_prefactor": 13.4}, {"step": "acac* → CH3C(CH)O* + CH3CO*", "rev-vdW-DF2": [1.1, 1.28, -0.8, 1.4, 3.1], "r²SCAN+rVV10": [1.03, 1.26, -0.6, 1.6, 3.2], "optB88-vdW": [1.2, 1.38, -1.9, 0.6, 2.3], "RPBE": [1.09, 1.5, -3.2, -0.5, 1.4], "bonds_at_the_saddle": "C–C 2.19 Å", "log10_prefactor": 12.7}], "P(CH3)3*": [{"step": "P(CH3)3* → P(CH3)3(g)", "values": "as above"}, {"step": "P(CH3)3* → P(CH3)2* + CH3*", "rev-vdW-DF2": [0.85, 1.66, -4.4, -1.4, 0.7], "r²SCAN+rVV10": [0.63, 1.66, -4.4, -1.4, 0.8], "optB88-vdW": [0.95, 1.71, -4.9, -1.8, 0.4], "RPBE": [1.01, 1.84, -6.2, -2.9, -0.5], "bonds_at_the_saddle": "C–P 2.58 Å", "log10_prefactor": 13.3}]}, "the_precursor_alone": {"about": "One dose and purge of the precursor on the clean face at 400 °C, in rev-vdW-DF2's simulation.", "gases_given_off_less_taken_up_per_nm2": {"Cu(P(CH3)3)(acac)(g)": -88, "P(CH3)3(g)": 88, "Cu(acac)2(g)": 38, "CH2CO(g)": 6.7, "Hacac(g)": 5.1, "H2O(g)": 2.6, "CH3CCH(g)": 2.4}, "left_on_each_nm2": {"CH3C(C)O*": 2.9, "CH2CC*": 1.2, "O*": 1.1, "CH3CC*": 0.084, "CH3C(CH)O*": 0.054}, "one_of_its_routes": "Cu(P(CH3)3)(acac)(g) → 1/2 Cu(s) + 1/2 Cu(acac)2(g) + P(CH3)3(g)", "steps": [{"step": "Cu(P(CH3)3)(acac)(g) → Cu(P(CH3)3)(acac)*", "values": "as above"}, {"step": "Cu(P(CH3)3)(acac)* → Cu(acac)* + P(CH3)3*", "values": "as above"}, {"step": "Cu(acac)* → Cu* + acac*", "times": "1/2", "values": "as above"}, {"step": "Cu(acac)* + acac* → Cu(acac)2*", "times": "1/2", "values": "as above"}, {"step": "Cu(acac)2* → Cu(acac)2(g)", "times": "1/2", "values": "as above"}, {"step": "P(CH3)3* → P(CH3)3(g)", "values": "as above"}, {"step": "Cu* → Cu(s)", "times": "1/2", "values": "as above"}]}, "by_thermodynamics": {"about": "Each reactant's most favourable overall reaction by itself or with the film, whatever its rate, among the calculated solids and this network's gases, by rev-vdW-DF2's free energy at 300 °C.", "Cu(P(CH3)3)(acac)": {"reaction": "2 Cu(s) + Cu(P(CH3)3)(acac)(g) → Cu3P(s) + 3 C(s) + CO2(g) + 4 CH4(g)", "electronic energy, and free energy at 200, 300 and 400 °C with each gas at 1 bar, in eV": {"rev-vdW-DF2": [-2.34, -4.97, -5.47, -5.94], "r²SCAN+rVV10": [-2.42, -5.05, -5.55, -6.03], "optB88-vdW": [-2.23, -4.86, -5.36, -5.83], "RPBE": [-2.19, -4.82, -5.31, -5.79]}, "agreement": "The functionals agree on the sign at 300 °C, where they differ by up to 0.24 eV, or 4% of its mean size."}, "HCHO": {"reaction": "HCHO(g) → 1/2 CO2(g) + 1/2 CH4(g)", "electronic energy, and free energy at 200, 300 and 400 °C with each gas at 1 bar, in eV": {"rev-vdW-DF2": [-1.35, -1.21, -1.19, -1.17], "r²SCAN+rVV10": [-1.45, -1.31, -1.29, -1.28], "optB88-vdW": [-1.33, -1.19, -1.17, -1.15], "RPBE": [-1.36, -1.22, -1.21, -1.19]}, "agreement": "The functionals agree on the sign at 300 °C, where they differ by up to 0.12 eV, or 10% of its mean size."}}, "decomposition_in_the_gas": {"method": "Single points in Gaussian bases in our DFT code, on PBE0-D3(BJ) structures, for the single steps that a search with the learned potential OrbMol-v2 found likeliest. Saddles have transition-state theory's rates, and bonds that break without one a ceiling, from rejoining at every collision. The rates are for 10 Pa of the vapour in 100 Pa of N2, and are forward ones alone, so less is lost where the products rejoin. Surfaces, chains and routes of several steps aren't counted, and can be far faster. Against 5 measured rates of silanes' and aluminium alkyls' eliminations at high pressure, the rates were off by a mean factor of 18.1 in ωB97M-V, 19.8 in PBE0-D3(BJ) and 86.0 in r²SCAN-D4. As free-energy barriers, in ωB97M-V, 8 differences between them of over 0.2 eV (0.68 on average) were 29% off, and 100% had the right sign. So ωB97M-V missed our pass mark (tenfold, with differences under 50% off and 85% right in sign). No transition metal's rate was checked, nor the slowing at low pressure. These rates aren't in the simulation.", "Cu(P(CH3)3)(acac)": {"fastest_at_400_°C": "Cu(P(CH3)3)(acac) → Cu(acac) + P(CH3)3", "log10 of a ceiling on the calculated channels' forward rate per second at 200, 300 and 400 °C": {"ωB97M-V": [-0.7, 2.6, 4.8], "PBE0-D3(BJ)": [-2.0, 1.4, 3.9], "r²SCAN-D4": [-4.5, -0.6, 2.1], "ωB97M(2)": [-3.0, 0.6, 3.1], "CCSD(T)": [-1.6, 1.8, 4.1]}}, "HCHO": {"fastest_at_400_°C": "HCHO → CO + H2", "log10 of the calculated channels' forward rate per second at 200, 300 and 400 °C": {"ωB97M-V": [-27.2, -20.6, -16.0], "PBE0-D3(BJ)": [-26.6, -20.1, -15.5], "r²SCAN-D4": [-25.1, -18.9, -14.5], "ωB97M(2)": [-28.1, -21.3, -16.5], "CCSD(T)": [-27.1, -20.5, -15.9]}}}}, "simulated_growth": {"about": "Simulated every 25 °C. Growth is the metal's atoms a nm² in the last cycle, and counts from 0.15. It's unlimited, as in chemical vapour deposition, if it's over 30 or if a dose of the precursor by itself still deposits over a quarter as much after 200 to 1,900 s of it, on the shared steps, which lack any traps or routes that this cycle's add. That deposit may then still be changing, by tenfold or more. What one reactant deposits otherwise is named at about that share, and etching is a net loss of the metal. Such rates assume an endless supply of gas. Self-limited growth needn't be saturated, since the cycle may clear the residues that stop a reactant by itself. A window is where growth is self-limited, the metal's share of the deposit is within 9 at.% of the film's, the precursor doesn't go on depositing with its residues, and no foreign solid is named. One is named only if it's favoured at the end of every dose (in unlimited growth, of the precursor's), among the elements and the incomplete set of compounds, nearly all binary, that were calculated. The face also has to hold over one atom a nm² of each of its foreign elements, even if only in whole ligands, so a solid may be favoured within a window too. Of several, the one that gains most for each of its atoms is named, though another may be more stable. Where the cycles swing, and no solid passes that test in all of them, one that passes it in over half of them is named. Wherever growth passed those tests as self-limited, up to five cycles were also run with the precursor's dose 100 times as long, and likewise with that of any co-reactant with Al or Zn. The precursor's part of a deposit is its metal, and that co-reactant's is all the rest. Unless that part was then under 4.5 atoms a nm², or under 7.5 times the usual growth, whole runs followed with the dose 10 and 100 times as long, and one that swings gives its mean. A rise from one length to the next is steep if each usual dose's length adds over 0.15 atoms a nm², and over a quarter of the usual growth. Growth doesn't count as self-limited where that part passes 45 atoms a nm² (80 for the precursor on a metal, with a co-reactant of Si or B, or with one of Al or Zn where the precursor alone deposits under 0.15) with or after a steep rise, even if it then levels off. Where the hundredfold dose gave under 45, but over 13.5 and over 22.5 times the usual growth, a dose 1,000 times as long was run too, which counts only if its own rise is steep. All those runs start from the clean face, which a longer dose can poison sooner, so a rise can be missed. The amounts are given up to 400 °C, and not for the further runs. All four functionals put every checked deposition from a halide, a carbonyl or RuO4 too far uphill, by about half of its enthalpy's mean size, so a lack of growth, or etching, may be false even where they agree.", "doubt": "At 500 °C in rev-vdW-DF2 the deposit rises in step with the precursor's dose, though the precursor alone deposits almost nothing. That run has only the shared steps, and may crowd the precursor's own O, N or Si differently, so either result may be false. The precursor's carbon has no sink in the model's main runs, so any that stays shuts the face, and limits the growth by assumption. A lack of deposition by the precursor alone, or a window's upper end, is therefore no sign that it's stable. In the other limit, if its carbon can also become graphite with no barrier, which may be too easy, the precursor alone first goes on depositing at 50 °C in rev-vdW-DF2. Only bare C atoms and chains become graphite, so any other fragments can jam the face, and delay that by over 100 K. Growth counts as self-limited at 175 and 325 to 475 °C in rev-vdW-DF2; 400 to 575 °C in r²SCAN+rVV10; 200 °C in optB88-vdW, though it's unlimited at a lower temperature. Only thresholds tell the two apart, so it may still rise in step with the dose. At 400 °C in r²SCAN+rVV10 the cycles don't settle, but swing, and their mean is given. Such swings need the model's uniform layer, and may not be real.", "rev-vdW-DF2": {"outcomes": {"50 to 150 °C": "unlimited growth", "175 °C": "self-limited growth, with solid C favoured", "200 °C": "no growth of Cu, with solid C favoured", "225 to 300 °C": "unlimited growth, with solid C favoured", "325 to 400 °C": "self-limited growth, with solid C favoured", "425 to 475 °C": "self-limited growth", "500 °C": "growth; the deposit rises steeply with a longer dose of Cu(P(CH3)3)(acac), to several layers", "525 to 650 °C": "unlimited growth, with solid C favoured"}, "°C": [100, 150, 200, 250, 300, 350, 400], "Cu in a cycle": [24000, 750, 0.14, 320, 54, 19, 15], "Cu from the precursor alone, with no sink for its carbon": [19000, 2100, 0.0054, 0, 0.014, 0.017, 0], "Cu from the precursor alone, if its residues can form solids, and its carbon graphite, with no barrier": [19000, 2100, 0.0055, 0, 0.014, 0.017, 0], "atoms a nm² in a cycle with longer doses of Cu(P(CH3)3)(acac)": {"175 °C, where a longer dose's amounts are still changing": {"times as long": [1, 10, 100], "Cu": [0.79, 0.3, 0.67]}}, "still_changing_in_the_last_cycle": "125 to 200 °C", "earlier_cycles_that_did_grow_where_the_last_doesn't,_if_ten_or_more": {"200 °C": 89}, "where_the_layer_swings_from_cycle_to_cycle_so_that_the_last_ones'_mean_is_given": "425 °C", "C left in broken ligands by its first dose": [0.78, 3.4, 10, 17, 17, 14, 13]}, "r²SCAN+rVV10": {"outcomes": {"50 to 175 °C": "unlimited growth", "200 to 375 °C": "unlimited growth, with solid C favoured", "400 °C": "self-limited growth, with solid C favoured", "425 to 575 °C": "self-limited growth", "600 to 650 °C": "unlimited growth, with solid C favoured"}, "°C": [100, 150, 200, 250, 300, 350, 400], "Cu in a cycle": [13000, 71000, 310, 2700, 8900, 620, 13], "Cu from the precursor alone, with no sink for its carbon": [2600, 13000, 0, 0, 0, 0.0063, 0.011], "Cu from the precursor alone, if its residues can form solids, and its carbon graphite, with no barrier": [2600, 13000, 0, 0, 0, 0.01, 0.021], "still_changing_in_the_last_cycle": "50 and 200 °C", "where_the_layer_swings_from_cycle_to_cycle_so_that_the_last_ones'_mean_is_given": "400 to 425 °C", "C left in broken ligands by its first dose": [4.6, 7.6, 13, 12, 17, 17, 16]}, "optB88-vdW": {"outcomes": {"50 to 175 °C": "unlimited growth", "200 °C": "self-limited growth, with solid C favoured", "225 to 650 °C": "unlimited growth, with solid C favoured"}, "°C": [100, 150, 200, 250, 300, 350, 400], "Cu in a cycle": [58000, 58000, 1.9, 100, 98, 56, 49], "Cu from the precursor alone, with no sink for its carbon": [56000, 74000, 0.02, 0.01, 0.029, 0.029, 0], "the same if its residues can form solids": [56000, 74000, 0.025, 0.017, 0.029, 0.062, 0.11], "Cu from the precursor alone, if its residues can form solids, and its carbon graphite, with no barrier": [56000, 74000, 0.025, 0.017, 0.029, 0.062, 0.12], "still_changing_in_the_last_cycle": "150 to 200 °C", "C left in broken ligands by its first dose": [0.081, 0.45, 4.9, 16, 17, 15, 12]}, "RPBE": {"outcomes": {"50 to 650 °C": "no growth of Cu"}, "°C": [100, 150, 200, 250, 300, 350, 400], "Cu in a cycle": [0, 0, 0, 0, 0, 0, 0], "Cu from the precursor alone, with no sink for its carbon": [0, 0, 0, 0, 0, 0, 0], "Cu from the precursor alone, if its residues can form solids, and its carbon graphite, with no barrier": [0, 0, 0, 0, 0, 0, 0], "C left in broken ligands by its first dose": [0, 0, 0, 0, 0, 0, 0], "at_400_°C_where_the_cycles_give_no_growth": {"left_on_each_nm2": {}, "most_limiting_step": "Cu(P(CH3)3)(acac)* → Cu(P(CH3)3)* + acac*, in the dose and purge of Cu(P(CH3)3)(acac). Its barrier on the bare face is 0.37 eV. Made ten times faster both ways, it raises the growth a few cycles later from 5.8e-06 to 4.7e-05, the most of 23 tried that pile up no residue. Over the last 20 of 200 more cycles the mean growth is 4.7e-05 with that haste, and 5.8e-06 without."}}, "rev-vdW-DF2, if every adsorbate crowds every other": {"50 to 150 °C": "unlimited growth", "175 °C": "self-limited growth, with solid C favoured", "200 to 350 °C": "no growth of Cu, with solid C favoured", "375 °C": "self-limited growth, with solid C favoured", "400 to 425 °C": "unlimited growth, with solid C favoured", "450 to 500 °C": "self-limited growth", "525 °C": "growth; the deposit rises steeply with a longer dose of Cu(P(CH3)3)(acac), to several layers", "550 to 650 °C": "unlimited growth, with solid C favoured"}}, "one_simulated_cycle": {"about": "Cycle 21 of rev-vdW-DF2's simulation at 350 °C, on each nm². Only the largest amounts are given.", "doses": [{"dose": "Cu(P(CH3)3)(acac)", "gases_given_off_less_taken_up": {"Cu(P(CH3)3)(acac)(g)": -35, "P(CH3)3(g)": 35, "Cu(acac)2(g)": 16, "CH2CO(g)": 2.6, "CH3CCH(g)": 1.7, "H2O(g)": 1.3, "Hacac(g)": 0.0056}, "left_after_its_purge": {"CH3C(C)O*": 2.6, "O*": 1.2, "CH2CC*": 1.1, "CH3C(CH)O*": 0.64, "CH3CC*": 0.63}}, {"dose": "HCHO", "gases_given_off_less_taken_up": {"H2O(g)": 1.2, "CO(g)": 1.2, "HCHO(g)": -1.2, "CH3CCH(g)": 0.89, "CO2(g)": 0.014}, "left_after_its_purge": {"CH3C(C)O*": 1.8, "CH2CC*": 1.6, "O*": 1.2, "CH3CC*": 0.46, "CH3C(CH)O*": 0.24}}]}, "simulated_window_up_to_400_°C": {"rev-vdW-DF2": "none", "r²SCAN+rVV10": "none", "optB88-vdW": "none", "RPBE": "none", "agreement": "No functional has one.", "rev-vdW-DF2, if every adsorbate crowds every other": "none", "self-limited growth, without the window's other conditions": {"rev-vdW-DF2": "175 and 325 to 400 °C", "r²SCAN+rVV10": "400 °C", "optB88-vdW": "200 °C", "RPBE": "none"}}}